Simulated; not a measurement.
{"formula": "Ca2NiSn2", "space_group": "Pmmn", "property": "electric field gradients and quadrupole couplings", "method": {"name": "r²SCAN", "program": "our DFT code", "known_error": "In our tests on 74 crystals, 83 quadrupole couplings of various elements lay typically 10% from the measured ones, and within 25% four times in five, though small ones can be far off."}, "notes": ["The gradients are for atoms at rest. Vzz is the tensor's principal value of largest size. A coupling is the size of eQVzz/h, for the isotope's tabulated quadrupole moment Q (Stone, IAEA, INDC(NDS)-0833, 2021). A site's number counts its element's sites in the structure's order.", "Spin–orbit coupling is left out, which can move the gradients at and beside Sn. In our tests it moved some heavy elements' by next to nothing, and Bi's in Bi₂Se₃ by over half.", "The gradient at Ni is less sure than the known error says. In our repeats of gradients over 0.3 × 10²¹ V/m² that passed our other checks, our DFT code's and VASP's sizes differed by over a quarter at 17 of 48 sites of Ni and 12 of 44 of Ir, against 4% of all others."], "caution": "Some of these results are doubtful; see the notes after them.", "values": {"sites": {"Ca1": {"Vzz_1e21_V_per_m2": -0.24, "asymmetry": 0.52, "Vzz_axis": "along b (towards a neighbouring Sn)", "isotope": "43Ca", "quadrupole_coupling_size_MHz": 0.236, "highest_NQR_line_MHz": 0.049}, "Ca2": {"Vzz_1e21_V_per_m2": -0.97, "asymmetry": 0.38, "Vzz_axis": "along c", "isotope": "43Ca", "quadrupole_coupling_size_MHz": 0.96, "highest_NQR_line_MHz": 0.203}, "Ca3": {"Vzz_1e21_V_per_m2": 1.0, "asymmetry": 0.16, "Vzz_axis": "along a", "isotope": "43Ca", "quadrupole_coupling_size_MHz": 0.988, "highest_NQR_line_MHz": 0.211}, "Ni": {"Vzz_1e21_V_per_m2": 2.45, "asymmetry": 0.54, "isotope": "61Ni", "quadrupole_coupling_size_MHz": 9.6, "highest_NQR_line_MHz": 5.03}, "Sn1": {"Vzz_1e21_V_per_m2": 14.1, "asymmetry": 0.21}, "Sn2": {"Vzz_1e21_V_per_m2": 14.1, "asymmetry": 0.02}, "Sn3": {"Vzz_1e21_V_per_m2": -15.6, "asymmetry": 0.73}}}, "structure": {"origin_choice": 2, "cell": {"a": 4.584, "b": 9.829, "c": 10.988}, "sites": [["Ca", "2a", 0.25, 0.25, 0.0503], ["Ca", "2a", 0.25, 0.25, 0.718], ["Ca", "4e", 0.25, 0.0602, 0.3643], ["Ni", "4e", 0.25, 0.5185, 0.8685], ["Sn", "2b", 0.25, 0.75, 0.4913], ["Sn", "2b", 0.25, 0.75, 0.7584], ["Sn", "4e", 0.25, 0.5876, 0.1029]], "relaxed_in": "r²SCAN", "starting_structure": "a calculated one from the Materials Cloud three-dimensional crystals database, as copied in the data set Massive Atomic Diversity"}, "ground_state": {"method": "r²SCAN", "program": "our DFT code", "energy_above_hull_meV_per_atom": 0, "magnetic_order": "none"}, "notes_on_the_results": {"notes": ["At Ca1, a coarser mesh of k-points changes the gradient by 6%.", "At Ni, Sn1, Sn2 and Sn3, a coarser mesh of k-points may change the gradient by up to a quarter, or by 0.04 × 10²¹ V/m² where it is small."]}, "run_times": {"this_property": ["Our DFT code, r²SCAN single point with electric field gradients, 2 runs (20 atoms): 23 s (192 k-points) and 51 s (400 k-points) on 16 vCPUs (AMD EPYC)."]}}